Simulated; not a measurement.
{"material": "amorphous SiO₂/largely crystalline HfO₂ with an oxide layer of Ca, at 3.6×10¹⁴ cations/cm²", "family": "thinner and thicker dipole layers between amorphous silica and largely crystalline hafnia", "design": {"dopant": "Ca", "codopant": null, "share": 50, "cations": 4}, "added_cations_1e14_per_cm2": {"Ca": 3.63}, "method": "Learned potentials made this structure. NEP89 quenched the two films, and PET-MAD relaxed them, and then, with every mass set to 25 u, melted the middle of the stack at 5000 K, held it at 3200 K for 4.5 ps, cooled it to 1400 K in 9 ps and then to 100 K, and relaxed it. r²SCAN at 500 eV (PAW, Γ point, dipole correction) then relaxed it for up to 12 steps, towards 0.12 eV/Å. Atoms tagged 0 stayed where the potentials put them, and those tagged 2 moved as one body. The undoped stacks' and crystalline oxides' values were calculated beforehand in the DFT code, with the same PAW files. A threshold shift is the vacuum step of a blank, which is the same stack with a layer of HfO₂, less this stack's. The blank's layer has as many cations as this one. What HSE06 adds to the blank is taken from a blank with eight. No cell was tested for whether bonds still join the silica to the hafnia.", "check_against_measurements": "At this dose the method failed its check. With La, Al and Y, mean shifts from the blank were 0.165 V off, where predicting no shift gives 0.166, though the three came out in the measured order. From the stack with no layer, which wasn't the check's zero, they were 0.05 V off. The measured values were interpolated or scaled from other doses, and the other elements and quantities are unchecked at this one. No measured shift was compared for Ca.", "limits": "There is no silicon channel, gate metal or fixed charge, and the layer was put at the interface by hand. The potentials have no explicit long-range electrostatics. PET-MAD's energies favour large dipoles more than r²SCAN's do, so it probably exaggerates differences between layers. The slab's free faces can set its gap. The melt's height is fixed by an assumed volume for each oxide, which the added thickness mostly repeats.", "note": "This is one small glass. Its step scatters from glass to glass by 0.6 to 1.2 V, depending on the layer, so only the mean of many is a prediction. A state's shares are as the DFT code divides it among the atoms, and another division would give other shares.", "zero_of_the_shifts": "The blank only adds HfO₂ to HfO₂, which should shift nothing, yet its vacuum step lies 0.21 ± 0.05 V from that of the stack with no layer, for an unknown cause. So the zero of these shifts is unsure by about that much, and those from the blank were mostly more negative than the measured ones.", "threshold_shift_of_all_cells_V": {"mean": -0.455, "standard_error": 0.08, "cells": 128, "mean_from_the_stack_with_no_layer": -0.241}, "r2SCAN": {"vacuum_step_hafnia_less_silica_eV": -1.366, "slab_gap_eV": 3.984, "highest_filled_state_shares": {"Si": 0.04, "O": 0.94, "Hf": 0.0, "Ca": 0.01}, "lowest_empty_state_shares": {"Si": 0.01, "O": 0.49, "Hf": 0.49, "Ca": 0.01}, "threshold_shift_V": 0.01, "largest_force_left_eV_per_angstrom": 0.089, "dopants": {"Ca": {"effective_coordination_number": 4.65, "oxygen_bond_angstrom": 2.33, "share_of_its_oxygens_on_Si": 0.68, "share_of_its_oxygens_on_Hf": 0.68}}, "Si_O_Si_bridges": 40, "oxygens_on_one_Si": 16, "O_O_bonds": 0}, "structure_from_the_learned_potentials": {"cell_angstrom": [10.5, 10.5, 28.0], "elements": "Si Si O O O O Si Si O Si Si Si O O Si O O O O O Si Si Si O Si Si O O Si Si O Si O O O O O Si Si O O O O O O O O O O O Si O Si O O O Si O O O Si O O O O O O O O Si Si O O O O O O O O Hf Hf O Hf Hf O O Hf O O Hf Hf O O O Hf O O O O O O O Hf O O Hf Hf Hf Hf O O Hf Hf O O O Hf Hf O O O O O O Hf O O Hf Hf O O O O Hf O O Hf O O O Hf O Hf O O Ca Ca O O O Ca Ca", "tags": "01010001011101111101010101100000111011110001101110110101101000011001101012222211222222211221121212121111111222211221222111212212121221111122111111111111", "positions_angstrom": [[0.085, 1.847, 6.555], [1.072, 8.156, 9.573], [5.733, 1.923, 9.218], [3.841, 3.994, 12.653], [9.48, 2.924, 5.924], [9.494, 8.159, 6.495], [8.336, 3.964, 6.551], [8.652, 8.547, 14.325], [6.788, 7.422, 6.265], [3.267, 4.528, 11.267], [6.711, 1.684, 10.459], [4.446, 0.601, 15.026], [6.843, 3.628, 5.976], [3.709, 6.115, 11.188], [4.923, 7.186, 11.307], [10.288, 4.452, 12.876], [6.146, 6.283, 11.821], [10.123, 8.519, 15.065], [8.656, 5.58, 6.446], [7.927, 6.942, 16.633], [0.212, 9.227, 6.846], [0.364, 3.611, 11.581], [4.4, 2.756, 8.823], [0.582, 2.085, 12.037], [8.275, 7.118, 6.927], [8.918, 7.502, 9.963], [8.823, 8.948, 10.574], [4.267, 8.167, 5.484], [3.259, 9.254, 6.234], [3.869, 7.798, 8.602], [1.657, 8.867, 6.123], [5.261, 3.991, 6.237], [8.464, 9.856, 13.374], [9.897, 3.614, 10.251], [10.157, 3.014, 15.147], [4.216, 2.88, 5.612], [5.153, 8.486, 12.285], [5.047, 10.091, 12.163], [7.665, 6.182, 12.331], [3.785, 3.515, 10.088], [1.594, 2.156, 6.006], [10.28, 0.24, 6.359], [2.362, 7.375, 9.03], [4.872, 7.94, 9.863], [10.182, 5.651, 15.3], [8.092, 7.309, 8.547], [1.368, 9.053, 10.924], [1.16, 10.167, 13.36], [6.534, 2.911, 11.519], [3.715, 9.208, 7.804], [6.971, 3.238, 13.054], [8.536, 6.317, 11.032], [5.203, 6.975, 6.163], [7.696, 4.724, 13.066], [8.313, 3.641, 8.131], [2.475, 8.092, 13.247], [2.152, 9.386, 12.319], [0.012, 2.103, 8.157], [10.47, 7.022, 9.726], [4.516, 6.73, 7.603], [3.172, 1.799, 6.283], [5.078, 5.465, 5.537], [3.427, 1.845, 7.894], [1.673, 4.459, 11.133], [8.286, 1.624, 9.884], [3.462, 0.288, 5.727], [4.916, 3.97, 7.849], [3.449, 10.336, 11.919], [6.142, 0.314, 11.193], [9.313, 2.744, 9.025], [0.229, 4.387, 14.454], [0.502, 9.185, 8.465], [3.408, 4.378, 16.722], [4.276, 4.139, 20.704], [1.799, 2.383, 22.461], [4.608, 5.888, 22.515], [9.858, 2.381, 22.516], [1.799, 5.886, 22.462], [3.326, 9.982, 15.286], [9.519, 5.847, 17.2], [3.165, 9.385, 20.988], [7.048, 9.387, 22.46], [5.753, 7.634, 22.09], [0.501, 4.131, 22.091], [4.276, 0.636, 20.704], [1.748, 7.636, 20.503], [0.501, 7.632, 22.09], [2.478, 7.375, 16.409], [8.742, 0.904, 16.215], [0.504, 0.632, 22.091], [8.416, 9.384, 20.988], [8.24, 4.112, 16.789], [5.857, 5.572, 17.914], [9.528, 0.633, 20.703], [7.411, 0.566, 14.742], [6.998, 7.632, 20.503], [5.397, 0.234, 13.655], [1.799, 9.384, 22.461], [2.813, 9.467, 18.867], [7.05, 5.887, 22.463], [5.664, 2.571, 18.211], [5.185, 8.027, 17.636], [6.954, 3.894, 18.434], [5.928, 3.419, 14.284], [2.923, 2.232, 18.935], [1.805, 7.827, 18.298], [2.164, 3.908, 18.166], [3.164, 5.888, 20.988], [5.751, 0.634, 22.091], [4.607, 9.385, 22.515], [7.046, 2.384, 22.46], [1.77, 8.738, 15.033], [9.442, 9.544, 17.083], [9.859, 5.882, 22.513], [1.748, 4.135, 20.505], [4.826, 5.829, 15.126], [8.415, 2.382, 20.989], [8.415, 5.883, 20.988], [4.605, 2.388, 22.516], [8.037, 9.223, 18.542], [1.308, 2.225, 17.083], [0.226, 4.355, 17.905], [9.526, 4.13, 20.704], [8.461, 2.524, 18.844], [3.165, 2.387, 20.988], [6.998, 0.634, 20.504], [10.371, 7.616, 17.894], [5.75, 4.136, 22.092], [9.705, 2.524, 17.154], [6.995, 4.136, 20.505], [8.282, 5.854, 18.93], [1.748, 0.637, 20.503], [9.526, 7.634, 20.701], [4.242, 6.314, 16.95], [10.183, 0.607, 18.235], [2.814, 6.018, 18.702], [6.931, 7.416, 18.305], [1.133, 9.628, 16.905], [4.277, 7.637, 20.702], [9.858, 9.382, 22.515], [1.66, 0.65, 18.344], [7.939, 2.009, 13.464], [3.898, 4.024, 14.617], [5.739, 0.648, 16.01], [3.638, 1.978, 14.843], [9.694, 0.176, 11.591], [6.063, 0.498, 18.359], [7.788, 9.163, 15.59], [1.847, 4.174, 14.473], [8.061, 7.186, 13.607], [7.047, 5.372, 15.227], [1.397, 1.784, 14.16]]}, "structure_after_r2SCAN": {"cell_angstrom": [10.5, 10.5, 28.0], "elements": "Si Si O O O O Si Si O Si Si Si O O Si O O O O O Si Si Si O Si Si O O Si Si O Si O O O O O Si Si O O O O O O O O O O O Si O Si O O O Si O O O Si O O O O O O O O Si Si O O O O O O O O Hf Hf O Hf Hf O O Hf O O Hf Hf O O O Hf O O O O O O O Hf O O Hf Hf Hf Hf O O Hf Hf O O O Hf Hf O O O O O O Hf O O Hf Hf O O O O Hf O O Hf O O O Hf O Hf O O Ca Ca O O O Ca Ca", "tags": "01010001011101111101010101100000111011110001101110110101101000011001101012222211222222211221121212121111111222211221222111212212121221111122111111111111", "positions_angstrom": [[0.085, 1.847, 6.555], [1.045, 8.114, 9.539], [5.733, 1.923, 9.218], [3.913, 3.893, 12.613], [9.48, 2.924, 5.924], [9.494, 8.159, 6.495], [8.336, 3.964, 6.551], [8.65, 8.3, 14.226], [6.788, 7.422, 6.265], [3.269, 4.457, 11.269], [6.717, 1.553, 10.406], [4.461, 0.315, 14.93], [6.843, 3.628, 5.976], [3.708, 6.032, 11.152], [4.953, 7.057, 11.263], [10.258, 4.336, 12.856], [6.171, 6.102, 11.679], [10.126, 8.25, 14.941], [8.656, 5.58, 6.446], [7.948, 6.665, 16.54], [0.212, 9.227, 6.846], [0.376, 3.501, 11.584], [4.4, 2.756, 8.823], [0.588, 1.97, 12.023], [8.275, 7.118, 6.927], [8.932, 7.388, 9.952], [8.848, 8.806, 10.618], [4.267, 8.167, 5.484], [3.259, 9.254, 6.234], [3.869, 7.798, 8.602], [1.657, 8.867, 6.123], [5.261, 3.991, 6.237], [8.467, 9.623, 13.297], [9.901, 3.566, 10.266], [10.149, 2.815, 15.069], [4.216, 2.88, 5.612], [5.235, 8.314, 12.281], [5.085, 9.908, 12.06], [7.67, 5.96, 12.235], [3.75, 3.468, 10.076], [1.594, 2.156, 6.006], [10.28, 0.24, 6.359], [2.362, 7.375, 9.03], [4.865, 7.905, 9.87], [10.276, 5.445, 15.275], [8.092, 7.309, 8.547], [1.3, 8.989, 10.903], [1.2, 9.981, 13.338], [6.497, 2.706, 11.523], [3.715, 9.208, 7.804], [7.0, 2.998, 13.027], [8.58, 6.148, 10.967], [5.203, 6.975, 6.163], [7.668, 4.508, 12.984], [8.313, 3.641, 8.131], [2.477, 7.88, 13.122], [2.165, 9.219, 12.261], [0.012, 2.103, 8.157], [10.476, 6.943, 9.641], [4.516, 6.73, 7.603], [3.172, 1.799, 6.283], [5.078, 5.465, 5.537], [3.427, 1.845, 7.894], [1.675, 4.38, 11.189], [8.29, 1.573, 9.836], [3.462, 0.288, 5.727], [4.916, 3.97, 7.849], [3.482, 10.122, 11.826], [6.153, 0.138, 11.066], [9.313, 2.744, 9.025], [0.258, 4.18, 14.4], [0.502, 9.185, 8.465], [3.398, 4.062, 16.624], [4.232, 3.778, 20.578], [1.755, 2.023, 22.335], [4.564, 5.528, 22.389], [9.814, 2.021, 22.39], [1.756, 5.525, 22.336], [3.38, 9.662, 15.192], [9.516, 5.545, 17.131], [3.122, 9.025, 20.862], [7.004, 9.026, 22.334], [5.709, 7.274, 21.964], [0.458, 3.77, 21.965], [4.232, 0.276, 20.578], [1.704, 7.276, 20.377], [0.457, 7.272, 21.964], [2.475, 7.064, 16.301], [8.795, 0.62, 16.076], [0.46, 0.271, 21.965], [8.372, 9.024, 20.862], [8.239, 3.829, 16.676], [5.855, 5.25, 17.795], [9.484, 0.272, 20.577], [7.423, 0.318, 14.651], [6.954, 7.271, 20.377], [5.42, 0.06, 13.547], [1.755, 9.023, 22.335], [2.793, 9.125, 18.744], [7.006, 5.527, 22.337], [5.656, 2.231, 18.054], [5.167, 7.712, 17.538], [6.933, 3.555, 18.304], [5.975, 3.133, 14.274], [2.902, 1.881, 18.807], [1.79, 7.491, 18.185], [2.145, 3.57, 18.055], [3.121, 5.527, 20.863], [5.707, 0.274, 21.965], [4.564, 9.024, 22.389], [7.002, 2.023, 22.334], [1.783, 8.448, 14.933], [9.43, 9.228, 16.973], [9.815, 5.522, 22.387], [1.704, 3.774, 20.379], [4.828, 5.547, 15.051], [8.371, 2.021, 20.863], [8.372, 5.522, 20.862], [4.562, 2.028, 22.39], [8.02, 8.893, 18.436], [1.277, 1.902, 16.959], [0.219, 4.047, 17.821], [9.482, 3.77, 20.578], [8.443, 2.198, 18.718], [3.122, 2.026, 20.862], [6.954, 0.274, 20.378], [10.362, 7.329, 17.803], [5.707, 3.776, 21.966], [9.689, 2.232, 17.041], [6.952, 3.776, 20.379], [8.257, 5.519, 18.818], [1.704, 0.276, 20.378], [9.483, 7.273, 20.575], [4.224, 6.001, 16.862], [10.17, 0.264, 18.143], [2.793, 5.678, 18.596], [6.909, 7.094, 18.197], [1.128, 9.325, 16.768], [4.233, 7.276, 20.576], [9.814, 9.022, 22.389], [1.635, 0.311, 18.22], [7.993, 1.77, 13.384], [3.926, 3.737, 14.555], [5.748, 0.341, 15.918], [3.643, 1.689, 14.755], [9.717, 0.057, 11.578], [5.974, 0.142, 18.252], [7.782, 8.897, 15.498], [1.866, 3.903, 14.38], [8.045, 6.943, 13.528], [7.041, 5.146, 15.14], [1.381, 1.562, 14.165]]}, "run_times": ["melt and quench of 2 cells with the learned potential PET-MAD, 64 runs (152 atoms): 1,801 to 5,402 s each on 4 vCPUs (AMD EPYC, Intel Xeon).", "r²SCAN relaxation, 128 runs (152 atoms): 85 to 883 s each on 16 vCPUs (AMD EPYC, Intel Xeon).", "HSE06 single point, 4 runs (152 atoms): 352 to 643 s each on 16 vCPUs (AMD EPYC, Intel Xeon)."]}